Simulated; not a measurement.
{"formula": "MgTiO3", "space_group": "R3c", "property": "point defect", "of": {"defect": "Al on Mg's site"}, "method": {"name": "HSE06 supercell at one k-point, with the atoms held where r²SCAN left them after a search in PBEsol, and corrected for its size", "program": "VASP 6.6.1, with our DFT code for the band gap and the permittivities, and pydefect 0.10.1 for the correction", "known_error": "Twenty donors' levels were 0.13 eV from measured ones on average, but the eight deeper than 0.1 eV were 0.3 off and the worst 1.2."}, "notes": ["Charges from +1 to −1 were calculated, in a supercell of 80 atoms whose images lie 10.1 Å apart. There, at one mean-value k-point, away from Γ, VASP relaxed eight defect structures with PBEsol, and then, with r²SCAN, the best at each charge that the defect held. A relaxation stops, often at its first step in the second functional, once it is predicted to gain under 4 meV more in the first or 8 meV in the second, and that gain is counted. One that runs out of steps may have up to 50 meV left. The size correction (after Kumagai and Oba) uses a static permittivity of 17 to 24 by axis.", "Only the nearest neighbours are listed, so longer bonds may be left out.", "In such a compound of Ti, HSE06's gap may be too wide as well as too narrow, and the levels' depths err with it.", "The remaining notes are on the crystal's structure and ground state.", "In a wide-gap oxide of Ti, V, Nb, Ta, Mo or W, the gap in r²SCAN is typically 0 to 15% below the measured edge of absorption, by our tests."], "caution": "Some of these results are doubtful; see the notes after them.", "values": {"host_band_gap_eV": 5.11, "stable_charges": [1, 0], "further_charges_may_be_stable": true, "transition_levels": [{"charges": "+1/0", "above_valence_band_eV": 4.2, "below_conduction_band_eV": 0.91}]}, "structure": {"cell": {"a": 5.069, "c": 13.74}, "sites": [["Mg", "6a", 0, 0, 0], ["Ti", "6a", 0, 0, 0.2141], ["O", "18b", 0.0426, 0.3465, 0.2735]], "relaxed_in": "r²SCAN", "starting_structure": "a calculated one from the Materials Cloud three-dimensional crystals database, as copied in the data set Massive Atomic Diversity"}, "ground_state": {"method": "r²SCAN", "program": "our DFT code", "energy_above_hull_meV_per_atom": 21, "magnetic_order": "none"}, "notes_on_the_results": {"notes": ["VASP then ran HSE06 on two of the defect's structures and on the perfect cell, with the atoms held. Those are the states that were stable in r²SCAN or might become so, and the hybrid hasn't tested any other charge. The valence-band top is the perfect cell's highest level, moved by r²SCAN's step from its k-point to the true top, and the gap of 5.1 eV is HSE06's by our DFT code.", "As the Fermi level rises through the gap, the defect's charge goes from +1 to 0. (+1/0) lies 4.20 eV above the valence-band top and 0.91 eV below the conduction-band bottom. No negative state was found to be stable in the gap (but no starting structure put a second electron into the first one's distortion).", "Counting from the valence-band top, the study from r²SCAN's energies, in the same gap, has (+1/0) at 4.24 eV. That study's energy at a charge of 0 isn't plain r²SCAN's, whose self-interaction tends to spread a carrier. The trapped electron's energy is taken from its orbital, as calculated in the same structure without that carrier.", "At a charge of +1, it has 6 O at 1.92 to 1.98 Å, where Mg had 6 O at 2.05 to 2.14 Å. At a charge of 0, with one unpaired electron and 86% of the atoms' spin on one Ti, it has 6 O at 1.91 to 1.98 Å, where Mg had 6 O at 2.05 to 2.14 Å.", "With self-interaction taken out, the study in r²SCAN traps an electron 0.87 eV from the conduction-band bottom, at a charge of 0. Methods can differ by half an eV or more on such a carrier, even on one structure.", "At a charge of −1 the extra electrons spread widely from each of the search's usual starting structures that settled in PBEsol, whose conduction band lies too low. So four distorted starting structures were relaxed again at a k-point where that band lies 0.08 eV higher. None gave a settled structure with those electrons localised in the gap. A DX centre isn't ruled out.", "The remaining notes are on the crystal's structure and ground state.", "The crystal lies 21 meV per atom above another structure of this formula, a measured one (COD 9003758) in space group R-3."]}, "run_times": {"this_property": ["Our DFT code, r²SCAN single point (10 atoms, 108 k-points): 6 s on 4 vCPUs (AMD EPYC).", "Our DFT code, HSE06 single point with band energies (10 atoms, 4×4×4 k-mesh, bands at 4 k-points): 18 s on 16 vCPUs (AMD EPYC).", "Our DFT code, r²SCAN single point with band energies (10 atoms, 6×6×6 k-mesh, bands at 4 k-points): 10 s on 4 vCPUs (AMD EPYC).", "Our DFT code, r²SCAN DFPT Γ-point phonons, permittivity and Born charges with their ground state (10 atoms, 108 k-points, further k-points of its own for the field's response): 14 s on 16 vCPUs (AMD EPYC).", "pydefect, finite-size charge corrections, 16 runs: 2 to 4 s each on 4 vCPUs (AMD EPYC), summing to 42 s.", "Its runs, timed or not, include those on the perfect crystal, and the semilocal search for the defect's structures."]}}